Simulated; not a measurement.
{"formula": "CaSnO3", "space_group": "C2/c", "property": "refractive index and optical absorption", "method": {"name": "r²SCAN by independent particles, moved to HSE06's gap, without excitons, local fields, phonons or spin–orbit coupling", "program": "dft", "known_error": "In our tests on 54 crystals with direct gaps over 1.2 eV, it missed the refractive index measured below the gap by 3% on average, while Abbe numbers were about a quarter too high, and absorption near the edge was often only half the measured."}, "notes": ["The onsets share the error of HSE06's gap. In our tests on 31 oxides and halides of Zn, Cd, Ga, In, Ge, Sn or Sb, HSE06's gap was nearly always narrower than the measured one, by 0.55 eV on average.", "The remaining notes are on the crystal's structure and ground state.", "The gap in r²SCAN is typically 20 to 30% too narrow, by our tests."], "structure": {"cell": {"a": 9.719, "b": 5.644, "c": 9.68, "beta": 109.43}, "sites": [["Ca", "8f", 0.1362, 0.2247, 0.6353], ["Sn", "4c", 0.25, 0.25, 0], ["Sn", "4e", 0, 0.2599, 0.25], ["O", "8f", 0.0708, 0.2406, 0.0707], ["O", "8f", 0.1523, 0.4841, 0.8368], ["O", "8f", 0.1596, 0.0164, 0.3521]], "relaxed_in": "r²SCAN", "starting_structure": "a calculated one from the Alexandria database"}, "values": {"refractive_index_at_long_wavelengths": 1.91, "electronic_permittivity": 3.66, "refractive_index_at_589_nm": 1.95, "refractive_index_at_589_nm_by_polarisation": {"along b": 1.94, "at 31° from c": 1.95, "at 50° from a": 1.96}, "birefringence_at_long_wavelengths": 0.026, "birefringence_at_589_nm": 0.027, "abbe_number": 35, "onset_of_direct_absorption_at_1_per_μm_eV": 4.22, "onset_above_band_gap_eV": 0.22, "onset_of_direct_absorption_at_10_per_μm_eV": 4.89, "direct_absorption_at_589_nm_per_μm": 0, "efficiency_of_an_ideal_solar_cell_0.5_μm_thick_by_direct_absorption_percent": 0.0}, "ground_state": {"method": "r²SCAN", "program": "dft", "energy_above_hull_meV_per_atom": 30, "magnetic_order": "none"}, "notes_on_the_results": {"notes": ["Every transition is moved up by 0.89 eV, which makes the least direct gap 4.07 eV, as in HSE06. The band gap in HSE06 is 4.00 eV, and without phonons nothing is absorbed between the two.", "The transition across r²SCAN's least direct gap, at Γ, is forbidden or nearly so: its Kane energy 2|p|²/m is under 0.01 eV. The first transition at that point whose mean Kane energy is 1 eV or more lies 0.10 eV higher.", "Some polarisation reaches 1 per μm at 4.17 eV, and at 4.57 eV all of them do, a spread of 0.40 eV. The first polarisation lies along b and the last at 54° from a, 90° apart.", "Up to 11 eV, the mean ε₂, smoothed by 0.1 eV, has a peak of 5.1 at 8.9 eV.", "The remaining notes are on the crystal's structure and ground state.", "The crystal lies 30 meV per atom above another structure of this formula, a measured one (COD 9015404) in space group Pnma."]}, "run_times": {"this_property": ["HSE06 single point with band energies (20 atoms, 24 k-points, bands at 2 k-points): 20 s on 16 vCPUs (AMD EPYC).", "r²SCAN single point with independent-particle optics (20 atoms, 64 k-points, 160 bands, k·p interpolation between the k-points): 85 s on 4 vCPUs (AMD EPYC).", "r²SCAN single point with independent-particle optics (20 atoms, 64 k-points, 1 k-point for the optics, 51 empty bands): 21 s on 4 vCPUs (AMD EPYC).", "Together these used 12 vCPU-minutes."]}}